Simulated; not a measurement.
{"formula": "Cr2MnIr9", "space_group": "P-1", "property": "altermagnetism and spin splitting", "method": {"name": "r²SCAN", "program": "dft", "known_error": "Its classing of a given order agreed with a second analysis for all 137 antiferromagnets in our tests, so it is as sure as the calculated order and structure."}, "notes": ["In the calculated order, spins are opposed in all of the Cr–Cr pairs at 2.67 Å and in all of the Cr–Mn pairs at 2.72 Å. The real crystal's pattern can be another.", "The values leave out spin–orbit coupling.", "The remaining notes are on the crystal's structure and ground state.", "r²SCAN puts the magnetic metals Cr, Fe and Co too low in energy beside many of their compounds, so one that has been made can seem unstable, most of all where that element is among its competing phases.", "r²SCAN can give a metal moments that are too large, or that the real one lacks, and can choose the wrong order."], "values": {"is_altermagnet": false, "largest_spin_moment_within_a_sphere_μB": 3.38}, "structure": {"cell": {"a": 4.68, "b": 6.011, "c": 6.055, "alpha": 84.08, "beta": 82.76, "gamma": 82.56}, "sites": [["Cr", "2i", 0.2465, 0.913, 0.5823], ["Mn", "1a", 0, 0, 0], ["Ir", "1h", 0.5, 0.5, 0.5], ["Ir", "2i", 0.0052, 0.3291, 0.6656], ["Ir", "2i", 0.2461, 0.5865, 0.9149], ["Ir", "2i", 0.2524, 0.2432, 0.2563], ["Ir", "2i", 0.4964, 0.1639, 0.8345]], "relaxed_in": "r²SCAN", "starting_structure": "a calculated one from the Alexandria database"}, "ground_state": {"method": "r²SCAN", "program": "dft", "energy_above_hull_meV_per_atom": 96, "magnetic_order": "antiferromagnetic"}, "notes_on_the_results": {"notes": ["It isn't an altermagnet, since a translation takes one spin's atoms to the other's, which makes the two spins' bands the same at every k-point. None of the orders that were searched is one."]}}